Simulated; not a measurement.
{"material": "amorphous Sb₁₈Te₄₈.₄Se₃₃.₆", "family": "chalcogenide glasses", "design": {"Ge": 0, "As": 0, "Sb": 18, "Si": 0, "Ga": 0, "chalcogens": {"Te": 59, "Se": 41}}, "nominal_atomic_percent": {"Sb": 18, "Te": 48.38, "Se": 33.62}, "method": "One small cell of this glass, which a learned potential quenched from the melt. r²SCAN-D3 in the DFT code relaxed the atoms without spin, in a cell whose volume the potential had set, and HSE06 was run on the result. A gap lies between a cell's highest filled and lowest empty levels at Γ. The gap without tail states leaves about four orbitals per hundred atoms out of each band. The formation energy is from the elements' crystals, with no correction. The quench is many orders of magnitude faster than any real melt's, and the glass has no hydrogen or pores, so a deposited film may be denser or lighter. This composition may crystallise or unmix when it is really melted. In tests r²SCAN-D3 lowered the potential's resting cells by 20 to 75 meV/atom, so the potential's structures are approximate. No glass with Sb and without Ge was compared with measurements. In such selenides this potential has given Sb four Se at 2.72 Å, where measured Ge–Ga–Sb–Se glasses have three at 2.58 Å, so this network may be its artefact.", "check_against_measurements": "None of these values has been checked against measurements.", "atoms_in_the_cell": {"Sb": 14, "Se": 26, "Te": 38}, "shows_crystalline_order": false, "formation_energy_ev_per_atom": 0.004, "r2scan_gap_ev": 0.508, "r2scan_gap_without_tail_states_ev": 0.976, "hse06_gap_ev": 0.722, "hse06_gap_without_tail_states_ev": 1.274, "relaxation": {"converged": true, "steps": 44, "energy_change_ev": -4.251, "largest_force_left_ev_per_angstrom": 0.035}, "structure_from_the_learned_potential": {"cubic_cell_side_angstrom": 13.745, "positions_angstrom": {"Sb": [[9.488, 8.43, 3.003], [12.127, 4.937, 6.118], [8.32, 3.503, 5.569], [5.608, 6.064, 7.277], [3.536, 6.357, 4.18], [1.996, 3.351, 5.522], [1.769, 11.02, 10.671], [3.762, 10.045, 0.106], [9.129, 7.195, 6.492], [1.911, 12.379, 3.632], [8.033, 8.899, 12.741], [12.317, 9.952, 4.937], [12.633, 13.199, 10.834], [12.407, 1.32, 4.664]], "Se": [[3.224, 6.471, 1.622], [9.862, 4.904, 7.608], [11.509, 12.957, 8.46], [12.374, 7.429, 11.341], [13.663, 0.515, 0.19], [9.653, 10.046, 11.024], [11.893, 7.581, 3.862], [7.486, 7.441, 8.487], [8.781, 6.473, 11.943], [11.195, 3.707, 4.016], [12.956, 10.651, 11.169], [9.985, 10.868, 4.375], [3.001, 8.344, 11.954], [9.343, 1.115, 6.179], [1.054, 5.605, 4.58], [7.013, 6.258, 5.077], [7.158, 2.285, 3.429], [0.96, 1.965, 3.576], [2.786, 9.92, 4.109], [1.633, 9.745, 7.999], [12.54, 5.765, 1.086], [1.283, 13.483, 9.862], [2.081, 11.862, 13.221], [9.275, 5.781, 2.084], [4.281, 3.867, 4.266], [2.11, 3.501, 12.531]], "Te": [[0.276, 7.058, 13.247], [7.759, 12.713, 1.006], [9.724, 2.497, 10.177], [8.724, 0.316, 3.759], [9.613, 0.915, 12.463], [11.489, 9.088, 7.746], [6.81, 5.578, 1.666], [3.221, 0.357, 7.231], [6.937, 3.466, 13.536], [6.441, 8.765, 2.135], [13.257, 10.976, 2.077], [4.972, 0.636, 12.056], [0.17, 7.703, 8.022], [8.406, 10.523, 8.768], [2.308, 5.253, 8.946], [6.105, 11.433, 2.924], [3.387, 3.395, 1.022], [4.473, 10.17, 6.791], [5.03, 11.078, 9.519], [6.259, 11.841, 12.392], [10.232, 2.692, 0.783], [12.938, 3.178, 0.263], [11.376, 4.997, 10.916], [5.166, 8.239, 10.522], [6.327, 3.358, 7.673], [13.011, 2.517, 7.314], [4.289, 0.098, 4.693], [6.505, 5.342, 11.516], [9.054, 13.301, 9.148], [3.82, 3.403, 10.553], [10.378, 9.395, 0.523], [1.706, 8.713, 1.974], [4.187, 0.725, 1.013], [0.037, 3.792, 10.057], [5.631, 0.156, 8.635], [7.037, 10.683, 5.847], [11.804, 13.427, 1.728], [0.25, 12.563, 5.917]]}}, "structure_relaxed_by_dft": {"cubic_cell_side_angstrom": 13.745, "positions_angstrom": {"Sb": [[9.645, 8.489, 2.985], [11.952, 4.549, 4.862], [8.112, 2.837, 6.049], [6.095, 6.596, 8.045], [3.413, 6.088, 4.785], [1.81, 2.781, 5.716], [1.472, 10.941, 10.649], [3.739, 10.369, 0.365], [9.248, 7.558, 6.164], [2.337, 12.608, 3.782], [8.313, 9.306, 12.947], [12.322, 10.265, 4.71], [12.258, 13.045, 10.865], [12.486, 0.655, 4.395]], "Se": [[3.358, 6.545, 2.22], [10.701, 5.403, 6.92], [11.575, 13.321, 8.38], [13.074, 7.319, 11.789], [13.262, 0.722, 0.694], [9.502, 11.105, 11.236], [12.153, 7.814, 3.759], [8.432, 7.516, 8.701], [9.148, 6.799, 12.367], [10.762, 2.526, 3.239], [12.689, 10.498, 10.943], [9.957, 11.118, 4.147], [3.48, 8.401, 12.348], [8.816, 0.242, 5.916], [1.028, 5.312, 5.602], [6.922, 5.925, 5.695], [6.964, 2.462, 3.642], [0.869, 1.839, 3.445], [2.317, 9.887, 4.289], [1.472, 9.204, 8.398], [12.734, 4.908, 1.136], [0.996, 13.483, 10.098], [1.747, 11.714, 13.302], [9.322, 5.778, 2.511], [4.055, 3.645, 4.35], [2.309, 3.053, 12.528]], "Te": [[0.719, 6.224, 13.569], [7.839, 12.401, 0.13], [9.69, 3.313, 9.443], [8.742, 0.702, 3.15], [8.912, 1.702, 11.565], [11.257, 9.565, 7.469], [6.802, 5.931, 2.314], [3.278, 13.47, 7.583], [6.577, 3.899, 13.701], [6.598, 8.752, 2.064], [13.57, 11.286, 2.166], [4.311, 0.775, 12.24], [13.219, 7.746, 8.025], [8.445, 10.775, 8.839], [2.243, 5.846, 9.72], [6.627, 12.048, 2.579], [3.142, 3.364, 1.19], [5.073, 9.132, 6.777], [4.542, 10.67, 9.043], [5.667, 12.086, 12.134], [9.448, 3.287, 0.009], [12.462, 2.833, 13.269], [11.706, 5.291, 10.741], [5.518, 8.593, 10.843], [5.85, 2.942, 7.83], [12.58, 2.387, 6.625], [4.627, 13.64, 5.14], [6.944, 5.706, 11.652], [9.022, 13.614, 8.681], [3.973, 3.942, 10.72], [10.821, 9.31, 0.485], [1.79, 8.639, 2.085], [4.512, 0.868, 1.33], [0.135, 4.098, 9.358], [5.747, 0.459, 9.005], [7.5, 10.214, 5.847], [11.485, 12.305, 0.672], [0.773, 12.581, 6.132]]}}, "run_times": ["a learned potential's quench at 0.5 K/ps in LAMMPS, 4 melts to a run, 4 runs (399 to 401 atoms): 4,435 to 6,741 s each on 4 vCPUs (AMD EPYC).", "a learned potential's quench of 6 small cells in LAMMPS (80 atoms): 266 s on 4 vCPUs (AMD EPYC).", "r²SCAN-D3 relaxation, 6 runs (77 to 80 atoms): 111 to 941 s each on 16 vCPUs (AMD EPYC, Intel Xeon).", "r²SCAN-D3 single point, 6 runs (77 to 80 atoms): 8 to 38 s each on 16 vCPUs (AMD EPYC, Intel Xeon).", "HSE06 single point, 6 runs (77 to 80 atoms): 30 to 93 s each on 16 vCPUs (AMD EPYC, Intel Xeon)."]}